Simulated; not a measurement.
{"formula": "Y2Pt4InAl3", "space_group": "P-4m2", "property": "Bader charges", "method": {"name": "r²SCAN, with Bader's analysis of the density", "program": "our DFT code", "known_error": "In our tests on over 100 crystals, our DFT code's and VASP's mean charges of an element differed by 0.01 e in the median, and by about 0.3 e at most, in perchlorates, where our DFT code's match a calculation with all the electrons."}, "notes": ["Sites are numbered by element in the order of the structure's list, and are given only where an element's atoms differ by 0.05 e or more.", "A Bader charge is not an oxidation state: in a salt it's usually smaller, and in an alloy it also counts how the atoms share the space.", "Our own script averages the atoms' charges, and gives any maximum of the density on a bond between two like atoms of a non-metal or metalloid to those atoms.", "Electrons between the atoms, as in an electride, count as an atom's unless the density has a maximum there.", "The values leave out spin–orbit coupling."], "structure": {"cell": {"a": 4.152, "c": 10.978}, "sites": [["Y", "2g", 0, 0.5, 0.2483], ["Pt", "1a", 0, 0, 0], ["Pt", "1b", 0.5, 0.5, 0], ["Pt", "2g", 0, 0.5, 0.6533], ["In", "1c", 0.5, 0.5, 0.5], ["Al", "1d", 0, 0, 0.5], ["Al", "2g", 0, 0.5, 0.8736]], "relaxed_in": "r²SCAN", "starting_structure": "a calculated one from the Alexandria database"}, "values": {"mean_charges_e": {"Y": 1.84, "Pt": -2.34, "In": 0.29, "Al": 1.8}, "charges_of_unlike_sites_e": {"Pt1": -1.96, "Pt2": -1.96, "Pt3": -2.73, "Al1": 1.56, "Al2": 1.92}, "mean_basin_volumes_Å3": {"Y": 15.6, "Pt": 29.3, "In": 18.6, "Al": 7.4}}, "ground_state": {"method": "r²SCAN", "program": "our DFT code", "energy_above_hull_meV_per_atom": 68, "magnetic_order": "none"}, "run_times": {"this_property": ["Our DFT code, r²SCAN single point with Bader charges (10 atoms, 432 k-points): 26 s on 4 vCPUs (AMD EPYC)."]}}